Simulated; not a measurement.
{"formula": "Mg3Pd2PtGa3", "space_group": "P-62m", "property": "Bader charges", "method": {"name": "r²SCAN, with Bader's analysis of the density", "program": "our DFT code", "known_error": "In our tests on over 100 crystals, our DFT code's and VASP's mean charges of an element differed by 0.01 e in the median, and by about 0.3 e at most, in perchlorates, where our DFT code's match a calculation with all the electrons."}, "notes": ["A Bader charge is not an oxidation state: in a salt it's usually smaller, and in an alloy it also counts how the atoms share the space.", "Our own script averages the atoms' charges, and gives any maximum of the density on a bond between two like atoms of a non-metal or metalloid to those atoms.", "Electrons between the atoms, as in an electride, count as an atom's unless the density has a maximum there.", "The values leave out spin–orbit coupling."], "structure": {"cell": {"a": 6.786, "c": 3.818}, "sites": [["Mg", "3f", 0.4076, 0, 0], ["Pd", "2d", "1/3", "2/3", 0.5], ["Pt", "1a", 0, 0, 0], ["Ga", "3g", 0.7432, 0, 0.5]], "relaxed_in": "r²SCAN", "starting_structure": "a calculated one from the Open Quantum Materials Database"}, "values": {"mean_charges_e": {"Mg": 1.6, "Pd": -1.71, "Pt": -1.89, "Ga": 0.17}, "mean_basin_volumes_Å3": {"Mg": 6.2, "Pd": 28.4, "Pt": 26.7, "Ga": 16.8}}, "ground_state": {"method": "r²SCAN", "program": "our DFT code", "energy_above_hull_meV_per_atom": 37, "magnetic_order": "none"}, "run_times": {"this_property": ["Our DFT code, r²SCAN single point with Bader charges (9 atoms, 637 k-points): 27 s on 4 vCPUs (AMD EPYC)."]}}